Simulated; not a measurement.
{"formula": "Ag2HgGeTe3S", "space_group": "Cm", "property": "electric field gradients and quadrupole couplings", "method": {"name": "r²SCAN+rVV10", "program": "dft", "known_error": "These runs use's own PAW data, which differ from the ground state's."}, "notes": ["The gradients are for atoms at rest. Vzz is the tensor's principal value of largest size. A coupling is the size of eQVzz/h, for the isotope's tabulated quadrupole moment Q (Stone, IAEA, INDC(NDS)-0833, 2021). A site's number counts its element's sites in the structure's order.", "Spin–orbit coupling is left out, which can move the gradients at and beside Hg and Te. In our tests it moved some heavy elements' by next to nothing, and Bi's in Bi₂Se₃ by over half.", "We haven't compared a gradient at Hg with measurement, so the known error doesn't cover it.", "The remaining notes are on the crystal's structure and ground state.", "The ground state's two gaps alone don't show whether spin–orbit coupling has inverted the bands.", "r²SCAN+rVV10 puts Cu's and Ag's filled d levels too high, so such a compound's gap is typically 0.6 to 1.1 eV too narrow, and can close."], "caution": "Some of these results are doubtful; see the notes after them.", "structure": {"cell": {"a": 8.753, "b": 8.765, "c": 7.413, "beta": 125.43}, "sites": [["Ag", "4b", 0, 0.217, 0], ["Hg", "2a", 0.4256, 0, 0.5103], ["Ge", "2a", 0.9636, 0, 0.5453], ["Te", "2a", 0.3332, 0, 0.8138], ["Te", "4b", 0.3771, 0.2689, 0.2792], ["S", "2a", 0.8436, 0, 0.7389]], "relaxed_in": "r²SCAN+rVV10", "starting_structure": "a calculated one from the Open Quantum Materials Database"}, "values": {"sites": {"Ag": {"Vzz_1e21_V_per_m2": -7.4, "asymmetry": 0.76}, "Hg": {"Vzz_1e21_V_per_m2": 37.7, "asymmetry": 0.01, "Vzz_axis": "at 77° to its shortest bond (to Te)", "isotope": "201Hg", "quadrupole_coupling_size_MHz": 353, "highest_NQR_line_MHz": 176}, "Ge": {"Vzz_1e21_V_per_m2": -3.41, "asymmetry": 0.32, "isotope": "73Ge", "quadrupole_coupling_size_MHz": 16.2, "highest_NQR_line_MHz": 2.67}, "Te1": {"Vzz_1e21_V_per_m2": 37.4, "asymmetry": 0.98}, "Te2": {"Vzz_1e21_V_per_m2": 40.9, "asymmetry": 0.96}, "S": {"Vzz_1e21_V_per_m2": 13.0, "asymmetry": 0.01, "isotope": "33S", "quadrupole_coupling_size_MHz": 21.8, "highest_NQR_line_MHz": 10.9}}}, "ground_state": {"method": "r²SCAN+rVV10", "program": "dft", "energy_above_hull_meV_per_atom": 37, "magnetic_order": "none"}, "notes_on_the_results": {"notes": ["Where the asymmetry is near 1, Vzz's sign and axis say little."]}, "run_times": {"this_property": ["r²SCAN+rVV10 single point with electric field gradients (8 atoms, 180 k-points): 40 s on 4 vCPUs (Intel Xeon)."]}}